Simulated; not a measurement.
{"formula": "CrPSe2S2", "space_group": "C2/m", "property": "altermagnetism and spin splitting", "method": {"name": "r²SCAN+rVV10", "program": "dft", "known_error": "Its classing of a given order agreed with a second analysis for all 137 antiferromagnets in our tests, so it is as sure as the calculated order and structure."}, "notes": ["The remaining notes are on the crystal's structure and ground state.", "Without a U, the gap in r²SCAN+rVV10 of a compound with moments on an open d shell can be several times too narrow.", "r²SCAN+rVV10 can choose the wrong magnetic order, or give one to a crystal that really has none."], "caution": "The crystal's structure or ground state is in some doubt; see the notes after the results.", "structure": {"cell": {"a": 11.099, "b": 7.341, "c": 6.447, "beta": 91.85}, "sites": [["Cr", "4g", 0, 0.2468, 0], ["P", "4i", 0.2056, 0, 0.8374], ["Se", "8j", 0.1331, 0.2459, 0.6927], ["S", "4i", 0.1278, 0, 0.1295], ["S", "4i", 0.394, 0, 0.8208]], "relaxed_in": "r²SCAN+rVV10", "starting_structure": "a calculated one, made by putting other elements into a structure from the Materials Project or the Crystallography Open Database and relaxing it with the learned potential PET-OMat"}, "values": {"is_altermagnet": false, "largest_spin_moment_within_a_sphere_μB": 2.77}, "ground_state": {"method": "r²SCAN+rVV10", "program": "dft", "energy_above_hull_meV_per_atom": 22, "magnetic_order": "antiferromagnetic"}, "notes_on_the_results": {"notes": ["In the calculated order, spins are parallel out to 5.55 Å, and opposed in all of the Cr–Cr pairs at 6.45 Å and in none at 6.65 Å. The real crystal's pattern can be another.", "It isn't an altermagnet, since a translation takes one spin's atoms to the other's, which makes the two spins' bands the same at every k-point. None of the orders that were searched is one.", "The remaining notes are on the crystal's structure and ground state.", "The crystal lies 22 meV per atom above another structure of this formula, one from OQMD in space group C2/m too but with its atoms arranged differently."]}}